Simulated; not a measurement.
{"formula": "Sc4ZnC2Sb", "space_group": "P-6m2", "property": "plasma frequency and Fermi velocity", "method": {"name": "r²SCAN", "program": "The DFT code and BoltzTraP2 26.3.1", "known_error": "In our tests on 28 metals, its plasma frequencies missed the measured ones by 13% in the median and were mostly too high, most of all in the magnets Fe and FeSn, at 1.7 and 2.6 times the measured."}, "notes": ["BoltzTraP2 interpolated the bands from 300 irreducible k-points. The sums over the Fermi surface are at 300 K, without spin–orbit coupling. The plasma frequency is Drude's, unscreened. All electrons are taken to have one mean free path λ, which isn't calculated. Correlations that make electrons heavier are left out.", "These are the figures of the magnetic order that is given, and can change much with that order.", "The remaining notes are on the crystal's structure and ground state.", "r²SCAN can give a metal moments that are too large, or that the real one lacks, and can choose the wrong order."], "caution": "The crystal's structure or ground state is in some doubt; see the notes after the results.", "structure": {"cell": {"a": 3.384, "c": 14.125}, "sites": [["Sc", "2g", 0, 0, 0.3312], ["Sc", "2h", "1/3", "2/3", 0.1605], ["Zn", "1a", 0, 0, 0], ["C", "2i", "2/3", "1/3", 0.2474], ["Sb", "1d", "1/3", "2/3", 0.5]], "relaxed_in": "r²SCAN", "starting_structure": "a calculated one from the Open Quantum Materials Database"}, "values": {"plasma_frequency_eV": 3.7, "rms_fermi_velocity_1e5_m_per_s": 4.91, "resistivity_times_mean_free_path_1e-16_ohm_m2": 22.5, "lowest_plasma_frequency_eV": 0.77, "highest_plasma_frequency_eV": 4.5, "resistivity_times_mean_free_path_along_best_axis_1e-16_ohm_m2": 15.8, "resistivity_times_mean_free_path_along_worst_axis_1e-16_ohm_m2": 156, "spin_polarisation_of_current_percent": -5}, "ground_state": {"method": "r²SCAN", "program": "dft", "energy_above_hull_meV_per_atom": 99, "magnetic_order": "ferromagnetic", "kind_of_order_is_decided_in_this_method": false}, "notes_on_the_results": {"notes": ["The plasma frequency is 4.50 eV in the ab plane and 0.77 along c, with a root mean square of 3.70.", "The resistivity times λ is 15.8 × 10⁻¹⁶ Ω m² in the ab plane and 156 along c, with a harmonic mean of 22.5.", "The mean plasma frequency is 2.55 eV for the majority spin and 2.68 eV for the minority spin, which add in squares. In these sums the two spins have 0.18 and 0.20 states per eV and atom, with root-mean-square velocities of 4.96 and 4.87 × 10⁵ m/s. With one relaxation time, the current's spin polarisation is 5%, in favour of the minority spin.", "The remaining notes are on the crystal's structure and ground state.", "The magnetic order is undecided, since the lowest states are too close to rank with confidence."]}, "run_times": {"this_property": ["r²SCAN single point with band energies, 5 runs (8 atoms, 900 k-points, spin-polarised): from 15 s (bands at 120 k-points) to 50 s (bands at 320 k-points) on 16 vCPUs (AMD EPYC), summing to 2.3 min.", "BoltzTraP2, band interpolation and Boltzmann transport, 3 runs (8 atoms, 10 bands): from 9 s (72 irreducible k-points) to 13 s (300 irreducible k-points) on 4 vCPUs (AMD EPYC), summing to 32 s.", "Together these used 39 vCPU-minutes."]}}